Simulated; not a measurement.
{"formula": "MgAl2O4", "space_group": "Fd-3m", "property": "relaxed structure and ground state", "method": {"name": "HSEsol", "program": "dft", "in_general": "The crystal is relaxed with density functional theory in a plane-wave PAW code, using HSEsol, a hybrid of PBEsol with a quarter of exact exchange at short range, with spin. DFT starts from a learned potential's guess (PET-MAD or PET-OMat) where that lies near the starting structure, and from the starting structure too where the guess goes far. A few collinear magnetic orders are tried wherever a moment survives, and the relaxation keeps the starting symmetry unless such an order lowers it. All this is at 0 K, for perfectly ordered crystals, without zero-point energy, spin–orbit coupling, a Hubbard U or long-range dispersion forces. Here r²SCAN relaxes each crystal first and searches its magnetic orders. HSEsol then relaxes it again on a coarser k-mesh, and its energy is corrected to the usual mesh by the change that r²SCAN shows between the two. In HSE06, where we tested it, that leaves an error of about 2 meV per atom in an insulator, and up to 20 in a metal. Where both functionals give a crystal no moments and a gap of over 0.15 eV, and r²SCAN shows that the coarser mesh displaces its structure, that is corrected in the same way.", "caveats": ["HSEsol keeps HSE06's screening length, which HSE06's authors chose partly by its agreement with 13 solids' measured band gaps, and this crystal may have been among them."]}, "structure": {"origin_choice": 2, "cell": {"a": 8.034}, "sites": [["Mg", "8a", 0.125, 0.125, 0.125], ["Al", "16d", 0.5, 0.5, 0.5], ["O", "32e", 0.2636, 0.2636, 0.2636]], "relaxed_in": "HSEsol", "starting_structure": "a measured one from the Crystallography Open Database", "before_relaxation": {"space_group": "Fd-3m", "origin_choice": 2, "cell": {"a": 8.09}, "sites": [["Mg", "8a", 0.125, 0.125, 0.125], ["Al", "16d", 0.5, 0.5, 0.5], ["O", "32e", 0.2633, 0.2633, 0.2633]]}}, "values": {"volume_Å3_per_atom": 9.26, "density_g_per_cm3": 3.65, "formation_energy_eV_per_atom": -3.198, "band_gap_eV": 7.26, "least_direct_gap_eV": 7.27, "magnetic_order": "none"}, "measured": ["Measured at an unlisted temperature: a = 8.090 Å (Finger et al., Physics and Chemistry of Minerals, 1986; COD 9005807). The relaxed volume is 2.1% smaller. In the measured cell, the relaxed fractional coordinates put every atom within 0.01 Å of its measured place."], "notes_on_the_results": {"notes": ["Relaxed MgAl₂O₄: space group Fd-3m, 14 atoms in the primitive cell, 9.26 Å³ per atom, 3.65 g/cm³", "Neighbours: Mg has 4 O at 1.93 Å [MgO₄ tetrahedron]. Al has 6 O at 1.91 Å [AlO₆ octahedron, angles 83 to 97°]. O has 3 Al at 1.91 Å and 1 Mg at 1.93 Å. The shortest Al–Al distance is 2.84 Å, Mg–Al 3.33 Å and Mg–Mg 3.48 Å.", "Formation energy: −3.198 eV per atom, from hcp Mg (space group P6_3/mmc), fcc Al (space group Fm-3m) and O₂ molecules.", "Magnetism: no moments.", "r²SCAN had relaxed the crystal to 9.43 Å³ per atom.", "Band gap (HSEsol): 7.26 eV, indirect, from a point near k = (0.22, 0.22, 0) to Γ. At their nearest, the two edges' k-points lie 0.25 Å⁻¹ apart. The least direct gap is 7.27 eV, at Γ. On this structure r²SCAN's gap is 6.38 eV, and its least direct gap is 6.39 eV. Here k is in the reciprocal axes of the conventional cell."]}, "run_times": {"this_calculation": ["r²SCAN single point, 4 runs (14 atoms): from 1 s (3×3×3 k-mesh) to 8 s (4×4×4 k-mesh, spin-polarised) on 4 vCPUs (Intel Xeon), summing to 15 s.", "r²SCAN relaxation (14 atoms, 4×4×4 k-mesh, 4 steps): 6 s on 4 vCPUs (Intel Xeon).", "HSEsol relaxation (14 atoms, 3×3×3 k-mesh, 4 steps): 87 s on 16 vCPUs (Intel Xeon).", "r²SCAN single point with band energies, 2 runs (14 atoms, 4×4×4 k-mesh): 2 s (bands at 11 k-points) and 3 s (bands at 33 k-points) on 4 vCPUs (Intel Xeon).", "HSEsol single point with band energies (14 atoms, 4×4×4 k-mesh, bands at 1 k-point): 8 s on 16 vCPUs (Intel Xeon).", "Together these used 27 vCPU-minutes."]}}